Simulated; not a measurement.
{"formula": "YIr2In7", "space_group": "I4/mmm", "property": "Bader charges", "method": {"name": "r²SCAN, with Bader's analysis of the density", "program": "our DFT code", "known_error": "In our tests on over 100 crystals, our DFT code's and VASP's mean charges of an element differed by 0.01 e in the median, and by about 0.3 e at most, in perchlorates, where our DFT code's match a calculation with all the electrons."}, "notes": ["Sites are numbered by element in the order of the structure's list, and are given only where an element's atoms differ by 0.05 e or more.", "A Bader charge is not an oxidation state: in a salt it's usually smaller, and in an alloy it also counts how the atoms share the space.", "Our own script averages the atoms' charges, and gives any maximum of the density on a bond between two like atoms of a non-metal or metalloid to those atoms.", "Electrons between the atoms, as in an electride, count as an atom's unless the density has a maximum there.", "The values leave out spin–orbit coupling."], "structure": {"cell": {"a": 4.562, "c": 21.715}, "sites": [["Y", "2a", 0, 0, 0], ["Ir", "4e", 0, 0, 0.1728], ["In", "2b", 0, 0, 0.5], ["In", "4d", 0, 0.5, 0.25], ["In", "8g", 0, 0.5, 0.1078]], "relaxed_in": "r²SCAN", "starting_structure": "a calculated one, made by putting other elements into a structure from the Materials Project or the Crystallography Open Database and relaxing it with the learned potential PET-OMat"}, "values": {"mean_charges_e": {"Y": 1.5, "Ir": -1.37, "In": 0.18}, "charges_of_unlike_sites_e": {"In1": -0.66, "In2": 0.65, "In3": 0.15}, "mean_basin_volumes_Å3": {"Y": 16.9, "Ir": 25.3, "In": 22.6}}, "ground_state": {"method": "r²SCAN", "program": "our DFT code", "energy_above_hull_meV_per_atom": 12, "magnetic_order": "none"}, "run_times": {"this_property": ["Our DFT code, r²SCAN single point with Bader charges (10 atoms, 512 k-points): 32 s on 4 vCPUs (AMD EPYC)."]}}